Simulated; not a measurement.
{"formula": "Y(OH)3", "space_group": "R-3", "property": "effective masses", "method": {"name": "r²SCAN without spin–orbit coupling or phonons, as the bare bands' conductivity masses, averaged over each edge's carriers at 300 K", "program": "The DFT code and BoltzTraP2 26.3.1", "known_error": "We have no test on bands as narrow as its holes', whose masses depend strongly on the functional, and whose real carriers often hop as small polarons, while in our tests the electrons' masses of 12 semiconductors were 8% off HSE06's."}, "notes": ["A carrier's mass is the harmonic mean over directions.", "The distance to the next band is the least at one k-point, among the states within 0.1 eV of the edge.", "Coordinates of k are in the reciprocal axes of the conventional cell.", "The remaining notes are on the crystal's structure and ground state.", "The gap in r²SCAN is typically 20 to 30% too narrow, by our tests."], "structure": {"cell": {"a": 11.744, "c": 7.251}, "sites": [["Y", "3a", 0, 0, 0], ["Y", "9e", 0.5, 0, 0], ["O", "18f", 0.0016, 0.1658, 0.1672], ["O", "18f", 0.0509, 0.2656, 0.6038], ["H", "18f", 0.0378, 0.7956, 0.9124], ["H", "18f", 0.0919, 0.2271, 0.6813]], "relaxed_in": "r²SCAN", "starting_structure": "a guess, made by putting other elements into another crystal's structure, and relaxing or resizing it with learned potentials"}, "values": {"electron_mass_mₑ": 0.54, "electron_masses_by_direction_mₑ": {"in the ab plane": 0.54, "along c": 0.53}, "electron_density_of_states_mass_mₑ": 0.53, "effective_density_of_conduction_states_at_300_K_per_cm3": 9.6e+18, "conduction_bottom_at": "Γ", "distance_to_the_next_conduction_band_eV": 1.28, "hole_mass_mₑ": 6.7, "hole_masses_by_direction_mₑ": {"in the ab plane": 7.1, "along c": 6.1}, "hole_density_of_states_mass_mₑ": 10, "effective_density_of_valence_states_at_300_K_per_cm3": 7.9e+20, "valence_top_at": "near k = (0.96, 0.04, 0.13)", "distance_to_the_next_valence_band_eV": 0.0}, "ground_state": {"method": "r²SCAN", "program": "dft", "energy_above_hull_meV_per_atom": 19, "magnetic_order": "none"}, "notes_on_the_results": {"notes": ["The remaining notes are on the crystal's structure and ground state.", "The crystal lies 19 meV per atom above another structure of this formula, a measured one (COD 4031388) in space group P6_3/m."]}, "run_times": {"this_property": ["r²SCAN single point with band energies, 5 runs (28 atoms, 32 k-points): from 8 s (bands at 281 k-points) to 33 s (bands at 320 k-points) on 16 vCPUs, summing to 1.7 min.", "r²SCAN single point with band energies (28 atoms, 32 k-points, bands at 1 k-point): 16 s on 4 vCPUs (Intel Xeon).", "BoltzTraP2, band interpolation and Boltzmann transport (28 atoms, 10 bands, 508 irreducible k-points): 6 s on 4 vCPUs (AMD EPYC).", "Together these used 28 vCPU-minutes."]}}